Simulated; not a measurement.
{"formula": "Tb7CoI12", "space_group": "R-3", "property": "Bader charges", "method": {"name": "r²SCAN+rVV10, with Bader's analysis of the density", "program": "our DFT code", "known_error": "In our tests on ten compounds of lanthanides with 4f in the core, our DFT code's charge on the lanthanide was 0.03 to 0.08 e higher than VASP's, and no other element's differed by more."}, "notes": ["Sites are numbered by element in the order of the structure's list, and are given only where an element's atoms differ by 0.05 e or more.", "A Bader charge is not an oxidation state: in a salt it's usually smaller, and in an alloy it also counts how the atoms share the space.", "Our own script averages the atoms' charges, and gives any maximum of the density on a bond between two like atoms of a non-metal or metalloid to those atoms.", "The values leave out spin–orbit coupling.", "The remaining notes are on the crystal's structure and ground state.", "Tb is calculated as trivalent, with its 4f electrons held in the core, so their moment and levels are left out. Its PAW file is pslibrary's, regenerated with an added f projector that was set by agreement with VASP.", "The ground state's values with spin–orbit coupling are our DFT code's without it, plus the changes that VASP finds in r²SCAN, since our DFT code can't add it with our PAW files that hold 4f electrons in the core."], "caution": "The crystal's structure or ground state is in some doubt; see the notes after the results.", "values": {"mean_charges_e": {"Tb": 1.58, "Co": -2.73, "I": -0.69}, "charges_of_unlike_sites_e": {"Tb1": 1.86, "Tb2": 1.53}, "mean_basin_volumes_Å3": {"Tb": 19.1, "Co": 30.4, "I": 46.8}}, "structure": {"cell": {"a": 15.34, "c": 10.715}, "sites": [["Tb", "3a", 0, 0, 0], ["Tb", "18f", 0.043, 0.1563, 0.3629], ["Co", "3b", 0, 0, 0.5], ["I", "18f", 0.0162, 0.5874, 0.1601], ["I", "18f", 0.0508, 0.1819, 0.8389]], "relaxed_in": "r²SCAN+rVV10", "starting_structure": "a calculated one from the Materials Project"}, "ground_state": {"method": "r²SCAN+rVV10", "program": "our DFT code", "energy_above_hull_meV_per_atom": 0, "magnetic_order_without_4f_moments": "none"}, "notes_on_the_results": {"notes": ["The remaining notes are on the crystal's structure and ground state.", "The ground state's band edges weren't searched for again with spin–orbit coupling, so its gap with that may be too wide.", "In r²SCAN+rVV10, a gap as narrow as this crystal's is often half the real one, or less."]}, "run_times": {"this_property": ["Our DFT code, r²SCAN+rVV10 single point with Bader charges (20 atoms, 4×4×4 k-mesh): 34 s on 16 vCPUs (AMD EPYC)."]}}